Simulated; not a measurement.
{"reaction": "SiH3(NSi2H6) → SiH3 + NSi2H6", "what": "Loss of NSi2H6 from trisilylamine (TSA) as a radical, in the gas", "ligands": {"NSi2H6": "disilylamido"}, "about": "Each species is calculated as one uncharged molecule in vacuum, in its lowest form found, whatever its form in a real solid, liquid or vapour. Molecules are chosen to fill series, and some have never been made.", "series": ["Loss of X from SiH3X as a radical, in the gas", "Loss of NSi2H6 from Si(NSi2H6)Z3 as a radical, in the gas"], "method": {"program": "The DFT code, in Gaussian basis sets, with all electrons and scalar relativity (X2C).", "structures": "Shapes, conformers and spins were searched with the learned potential OrbMol-v2. The lowest few of each spin were then relaxed in PBE0-D3(BJ), which also gave the harmonic vibrations. That used x2c-TZVPPall on C and H, and the energies' basis on other atoms.", "energies": "Single points on those structures, each with a search for lower electronic states, in x2c-TZVPPall (quadruple zeta from K on) with added diffuse functions, and with no counterpoise correction. Open shells are unrestricted, and so is a singlet where that lowers it. Each species has the spin that is lowest in ωB97M-V, which is the main method. ωB97M(2) is a double hybrid.", "CCSD(T)": "On restricted Hartree–Fock orbitals, in x2c-TZVPPall, plus MP2's change on going to x2c-QZVPPall with added diffuse functions. Hf to Hg instead have cc-pwCVTZ-PP and cc-pwCVQZ-PP, with core potentials. The valence is correlated, with any shells just under it, and the rest is frozen. It isn't extrapolated to a complete basis.", "thermal_terms": "An ideal gas at 1 bar, of rigid rotors with PBE0-D3(BJ)'s unscaled harmonic vibrations. The entropy of modes under about 100 cm⁻¹ is damped by Grimme's formula. Only one conformer counts, so entropies and free energies of floppy molecules are rough. All the methods share these terms, and the spin–orbit shift.", "charges_and_bond_orders": "Intrinsic charges and spin populations come from the DFT code's own form of intrinsic atomic orbitals, and bond orders are Wiberg–Mayer indices in similar orbitals.", "spin_orbit_coupling": "Only degenerate radicals' first-order lowering is counted, from their PBE0 orbitals, or for a free atom from the DFT code's built-in PBE atom."}, "check_against_measurements": "This reaction counts as unchecked, as the check had too few cases like it. On 36 measured main-group bond enthalpies (nearly all to H, halogens or alkyls, and none of them to Ga or In), ωB97M-V is off by a mean of 10 kJ/mol (3.1%), and passes the marks that were set beforehand.", "check_of_the_search": "Of 139 random reactions that were searched again, with 2.5 times the effort and other random starts, 0 of 263 species and 2 of 32 saddles came out over 4 kJ/mol lower. The largest fall in a barrier was 41 kJ/mol (13%). The reaction enthalpies moved by a mean of 0.1 kJ/mol (0.04%). That leaves out 1 whose repeat hadn't ended.", "products_less_reactants": {"enthalpy_at_298_K_kJ_per_mol": {"ωB97M-V": 458.8, "PBE0-D3(BJ)": 435.5, "r²SCAN-D4": 419.6, "ωB97M(2)": 463.2, "CCSD(T)": 458.7}, "agreement": "The 5 values agree on its sign. They span 44 kJ/mol, or 10% of ωB97M-V's.", "its_parts_kJ_per_mol": {"ωB97M-V electronic energy": 474.5, "spin–orbit shift": 0.0, "PBE0-D3(BJ) zero-point energy": -20.8, "heating to 298 K": 5.1}, "PBE0-D3(BJ)_entropy_at_298_K_J_per_mol_K": 182, "ωB97M-V_Gibbs_energy_at_1_bar_kJ_per_mol": {"298 K": 405, "500 K": 368, "700 K": 332}, "D3(BJ)_dispersion's_part_of_PBE0's_value_kJ_per_mol": 12.1}, "the_broken_bond_in_PBE0-D3(BJ)": {"ligand": "NSi2H6", "distances_Å": {"Si–N": 1.735}, "bond_order": 0.85, "relaxed_force_constant_N_per_m": 389, "ligand's_intrinsic_charge_e": -0.38, "ligand's_Bader_charge_e": -0.79, "electronic_energy_to_part_the_unrelaxed_fragments_kJ_per_mol": 461, "their_relaxation_afterwards_kJ_per_mol": {"the rest": -1, "the ligand": -10}}, "ceilings_on_the_rate": {"method": "A rough ceiling, as no path was searched: the equilibrium constant, times the rate at which the two products would rejoin if every collision of hard spheres 5 Å across did so, and at most kT/h. A barrier to rejoining, a change of spin or the need to line up makes the real rate lower, perhaps by powers of ten. It's the forward rate alone, in the high-pressure limit, so a small molecule at a reactor's pressure can be far slower, and a surface far faster. The rates aren't checked against measurements, and an error of 10 kJ/mol changes one 8-fold at 300 °C. The methods share their entropies, whose error can be tenfold too, and isn't in the spread.", "200 °C": {"log10_of_the_rate_per_s": {"ωB97M-V": -31.3, "PBE0-D3(BJ)": -28.7, "r²SCAN-D4": -26.9, "ωB97M(2)": -31.7, "CCSD(T)": -31.3}, "spread_across_methods_in_powers_of_ten": 4.8, "in_ωB97M-V": {"set_by": "the products' parting", "ΔH_kJ_per_mol": 459, "log10_of_the_prefactor_of_exp(−ΔH/RT)_per_s": 19.4}}, "300 °C": {"log10_of_the_rate_per_s": {"ωB97M-V": -22.5, "PBE0-D3(BJ)": -20.4, "r²SCAN-D4": -18.9, "ωB97M(2)": -22.9, "CCSD(T)": -22.5}, "spread_across_methods_in_powers_of_ten": 4.0, "in_ωB97M-V": {"set_by": "the products' parting", "ΔH_kJ_per_mol": 458, "log10_of_the_prefactor_of_exp(−ΔH/RT)_per_s": 19.3}}, "400 °C": {"log10_of_the_rate_per_s": {"ωB97M-V": -16.3, "PBE0-D3(BJ)": -14.5, "r²SCAN-D4": -13.3, "ωB97M(2)": -16.7, "CCSD(T)": -16.3}, "spread_across_methods_in_powers_of_ten": 3.4, "in_ωB97M-V": {"set_by": "the products' parting", "ΔH_kJ_per_mol": 457, "log10_of_the_prefactor_of_exp(−ΔH/RT)_per_s": 19.2}}}, "species": [{"species": "SiH3(NSi2H6)", "name": "trisilylamine (TSA)", "formula": "H9NSi3", "spin": "singlet", "starts_relaxed": {"by the learned potential": 16, "by DFT, until clearly higher": 1}, "in_PBE0-D3(BJ)": {"bonds_to_the_centre": [{"ligand": "H", "count": 3, "distances_Å": {"Si–H": 1.487}, "bond_order": 0.94, "relaxed_force_constant_N_per_m": 280, "ligand's_intrinsic_charge_e": -0.13}, {"ligand": "NSi2H6", "count": 1, "distances_Å": {"Si–N": 1.735}, "bond_order": 0.85, "relaxed_force_constant_N_per_m": 389, "ligand's_intrinsic_charge_e": -0.38}], "angles_degrees": {"H–Si–H": [108, 109], "H–Si–N": [107, 111]}, "centre's_charge_e": {"intrinsic": 0.79, "Bader": 2.83}, "dipole_moment_D": 0.0, "highest_filled_level_eV": -7.68, "orbital_gap_eV": 7.14, "zero_point_energy_kJ_per_mol": 214.9, "entropy_at_298_K_J_per_mol_K": 361, "strongest_harmonic_infrared_bands_[cm⁻¹,km/mol]": [[938, 1090], [964, 394], [1016, 285], [2213, 455], [2220, 453]], "atoms_Å": "Si 0.000 0.000 0.000; H 1.149 -0.921 0.203; H -0.486 -0.125 -1.398; H -1.106 -0.387 0.913; Si -0.524 2.951 0.202; N 0.563 1.606 0.334; Si 2.214 1.868 0.798; H -1.846 2.410 -0.209; H -0.668 3.662 1.499; H -0.057 3.929 -0.814; H 3.154 1.410 -0.258; H 2.386 3.330 1.008; H 2.544 1.150 2.056"}}, {"species": "SiH3", "name": "silyl radical", "formula": "H3Si", "spin": "doublet", "⟨S²⟩_in_ωB97M-V": 0.751, "starts_relaxed": {"by the learned potential": 16, "by DFT, until clearly higher": 3}, "in_PBE0-D3(BJ)": {"bonds_to_the_centre": [{"ligand": "H", "count": 3, "distances_Å": {"Si–H": 1.485}, "bond_order": 0.98, "relaxed_force_constant_N_per_m": 282, "ligand's_intrinsic_charge_e": -0.1}], "angles_degrees": {"H–Si–H": [111]}, "centre's_charge_e": {"intrinsic": 0.3, "Bader": 2.0}, "centre's_intrinsic_spin_population": 1.01, "dipole_moment_D": 0.01, "highest_filled_level_eV": -6.4, "orbital_gap_eV": 3.84, "zero_point_energy_kJ_per_mol": 55.4, "entropy_at_298_K_J_per_mol_K": 217, "strongest_harmonic_infrared_bands_[cm⁻¹,km/mol]": [[746, 54], [925, 114], [2195, 7], [2235, 209]], "atoms_Å": "Si 0.000 0.000 0.000; H 1.078 -0.775 -0.666; H 0.330 1.447 0.047; H -0.283 -0.531 1.358"}}, {"species": "NSi2H6", "name": "disilylaminyl radical", "formula": "H6NSi2", "smiles": "[SiH3][N][SiH3]", "spin": "doublet", "⟨S²⟩_in_ωB97M-V": 0.754}], "run_times": ["search over shapes, conformers and spins, with the learned potential OrbMol-v2, 3 runs (4 to 13 atoms): 11 to 17 s each on 4 vCPUs (AMD EPYC).", "PBE0-D3(BJ) relaxations and vibrations, in the DFT code, 3 runs (4 to 13 atoms): 10 to 36 s each on 4 vCPUs (AMD EPYC).", "single points in four functionals, with PBE0's charges and bond orders, in the DFT code, 3 runs (4 to 13 atoms): 11 to 42 s each on 4 vCPUs (AMD EPYC).", "CCSD(T) in a triple-zeta basis, and MP2 in a quadruple-zeta one, in the DFT code (13 atoms): 15 s on 16 vCPUs (AMD EPYC).", "CCSD(T) in a triple-zeta basis, and MP2 in a quadruple-zeta one, in the DFT code (4 atoms): 4 s on 4 vCPUs (AMD EPYC).", "CCSD(T) in a triple-zeta basis, and MP2 in a quadruple-zeta one, in the DFT code (9 atoms): 49 s on 8 vCPUs (AMD EPYC).", "PBE0-D3(BJ) single points of the two unrelaxed fragments, in the DFT code (9 atoms): 5 s on 4 vCPUs (AMD EPYC)."]}